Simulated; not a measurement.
{"material": "amorphous SiO₂/largely crystalline HfO₂ with an oxide layer of 75% Al and 25% B", "family": "dipole layers between amorphous silica and largely crystalline hafnia", "design": {"dopant": "Al", "codopant": "B", "share": 25}, "added_cations_1e14_per_cm2": {"Al": 5.44, "B": 1.81}, "method": "Learned potentials made this structure. NEP89 quenched the two films, and PET-MAD relaxed them, and then, with every mass set to 25 u, melted the middle of the stack at 5000 K, held it at 3200 K for 4.5 ps, cooled it to 1400 K in 9 ps and then to 100 K, and relaxed it. r²SCAN at 500 eV (PAW, Γ point, dipole correction) then relaxed it for up to 12 steps, towards 0.12 eV/Å. Atoms tagged 0 stayed where the potentials put them, and those tagged 2 moved as one body. The undoped stacks' and crystalline oxides' values were calculated beforehand in the DFT code, with the same PAW files. A threshold shift is the vacuum step of a blank, which is the same stack with a layer of HfO₂, less this stack's.", "check_against_measurements": "This method missed its check: for six elements, differences between mean shifts were 0.32 V off, where 0.25 was allowed and predicting no change gives 0.44. That supports a large change's direction, and not its size. The other quantities are unchecked. Measured with Al alone, in other stacks: +40 mV for each 10¹⁴/cm² (Suarez-Segovia et al., IEEE Electron Device Letters), and +0.12 V for 0.56 nm of its oxide (Zheng et al., IEEE Transactions on Electron Devices, 2022). No measured shift was compared for B.", "limits": "There is no silicon channel, gate metal or fixed charge, and the layer was put at the interface by hand. The potentials have no explicit long-range electrostatics. PET-MAD's energies favour large dipoles more than r²SCAN's do, so it probably exaggerates differences between layers. The slab's free faces can set its gap. The melt's height is fixed by an assumed volume for each oxide, which the added thickness mostly repeats.", "note": "This is one small glass. Its step scatters from glass to glass by 0.6 to 1.2 V, depending on the layer, so only the mean of many is a prediction. A state's shares are as the DFT code divides it among the atoms, and another division would give other shares.", "zero_of_the_shifts": "The blank only adds HfO₂ to HfO₂, which should shift nothing, yet its vacuum step lies 0.26 ± 0.05 V from that of the stack with no layer, for an unknown cause. So the zero of these shifts is unsure by about that much, and those from the blank were mostly more negative than the measured ones.", "threshold_shift_of_all_cells_V": {"mean": 0.13, "standard_error": 0.077, "cells": 128, "mean_from_the_stack_with_no_layer": 0.394}, "r2SCAN": {"vacuum_step_hafnia_less_silica_eV": -0.984, "slab_gap_eV": 4.187, "highest_filled_state_shares": {"Si": 0.0, "O": 0.95, "Hf": 0.04, "Al": 0.0, "B": 0.0}, "lowest_empty_state_shares": {"Si": 0.04, "O": 0.44, "Hf": 0.48, "Al": 0.03, "B": 0.0}, "threshold_shift_V": -1.158, "largest_force_left_eV_per_angstrom": 0.076, "dopants": {"Al": {"effective_coordination_number": 3.89, "oxygen_bond_angstrom": 1.764, "share_of_its_oxygens_on_Si": 0.64, "share_of_its_oxygens_on_Hf": 0.41}, "B": {"effective_coordination_number": 2.98, "oxygen_bond_angstrom": 1.369, "share_of_its_oxygens_on_Si": 0.17, "share_of_its_oxygens_on_Hf": 0.5}}, "Si_O_Si_bridges": 36, "oxygens_on_one_Si": 24, "O_O_bonds": 0}, "structure_from_the_learned_potentials": {"cell_angstrom": [10.5, 10.5, 29.0], "elements": "Si Si O O O Si O Si Si O O Si O O Si O O O O O O Si O O Si Si Si Si O O O Si O O O O Si O Si O O O O O Si O O O Si O O Si O Si O O Si O O O Si O Si O O O O O Si O Si O Hf O Hf O O O O O O O O O Hf Hf Hf Hf O O O O O O O Hf Hf Hf O O O O O Hf Hf O O O O Hf O Hf O O O Hf O Hf Hf O Hf O O Hf O O O O Hf Hf Hf O Hf O O O O O Hf O Hf O O O O O O O Al O B O O Al O O O O O Al Al Al Al B", "tags": "11010011101110000100101101000010011000100000001101111100010111110011101111111111112121212122211211222122222122221212212212121221212111212111122211111111111111111111", "positions_angstrom": [[8.458, 3.888, 15.026], [5.762, 7.54, 9.732], [6.332, 1.3, 5.417], [1.86, 7.531, 15.116], [5.314, 8.679, 8.624], [4.929, 1.329, 6.27], [4.117, 4.618, 11.986], [8.397, 4.135, 10.762], [10.163, 9.72, 12.246], [9.841, 3.925, 7.144], [9.411, 5.312, 11.158], [0.616, 3.277, 16.184], [0.613, 2.222, 14.987], [1.359, 10.039, 5.663], [8.41, 9.022, 7.611], [3.289, 8.158, 5.844], [5.456, 6.79, 6.64], [9.054, 2.723, 11.336], [3.045, 9.826, 7.856], [9.927, 9.384, 7.182], [4.495, 6.641, 10.24], [8.284, 3.799, 7.605], [2.885, 2.463, 11.009], [9.329, 0.11, 13.344], [10.483, 0.13, 6.308], [7.168, 1.377, 16.208], [7.74, 1.018, 6.191], [6.879, 6.454, 7.334], [4.402, 2.863, 6.35], [0.426, 1.409, 7.179], [4.54, 0.766, 12.68], [3.821, 6.833, 6.623], [3.861, 0.31, 5.58], [6.74, 9.471, 13.854], [7.024, 2.361, 17.515], [8.003, 7.577, 7.006], [0.567, 2.962, 7.57], [3.082, 6.84, 8.101], [2.609, 4.072, 11.348], [7.867, 2.301, 7.178], [8.279, 9.181, 9.203], [9.19, 0.723, 5.437], [6.716, 6.516, 8.954], [3.444, 5.372, 5.996], [4.472, 10.071, 8.63], [1.948, 3.514, 6.996], [8.017, 2.267, 15.042], [1.219, 4.043, 12.167], [2.856, 9.693, 6.226], [5.845, 1.088, 15.273], [6.906, 4.511, 11.416], [3.475, 5.81, 9.259], [6.564, 8.224, 10.921], [5.68, 8.344, 14.315], [8.104, 3.951, 9.197], [0.556, 2.949, 9.188], [3.469, 4.04, 6.946], [9.098, 8.626, 11.655], [7.447, 10.14, 6.973], [3.375, 9.824, 18.759], [5.629, 3.731, 11.951], [4.157, 0.192, 10.119], [1.364, 7.462, 13.507], [2.481, 6.873, 12.55], [3.98, 4.497, 8.451], [5.157, 0.792, 7.804], [2.345, 5.175, 10.208], [7.413, 0.14, 11.356], [4.209, 1.368, 11.227], [7.414, 4.981, 6.91], [7.864, 9.185, 10.76], [1.257, 1.471, 12.858], [7.73, 6.711, 19.434], [1.436, 5.926, 17.754], [7.571, 1.579, 19.49], [0.214, 6.334, 13.754], [0.025, 7.936, 17.47], [9.316, 2.734, 19.962], [9.313, 8.18, 19.82], [2.813, 1.394, 14.71], [6.793, 5.554, 17.979], [1.027, 10.368, 18.675], [2.36, 9.609, 23.575], [5.843, 7.723, 19.898], [2.358, 2.924, 22.049], [3.208, 5.455, 16.636], [5.858, 8.173, 22.055], [9.09, 9.323, 17.883], [4.109, 6.77, 21.569], [6.068, 3.055, 19.965], [9.36, 9.605, 23.58], [7.608, 9.292, 21.762], [2.358, 1.548, 23.522], [2.281, 7.702, 19.918], [4.056, 5.34, 18.586], [4.111, 0.259, 23.146], [0.183, 6.341, 16.074], [0.414, 2.06, 11.063], [2.359, 6.799, 23.524], [0.609, 9.292, 21.759], [0.612, 6.771, 21.568], [1.592, 4.544, 15.736], [0.608, 4.042, 21.756], [5.859, 2.925, 22.049], [7.61, 0.258, 23.148], [2.356, 4.357, 23.576], [7.607, 6.772, 21.568], [4.093, 5.571, 14.583], [4.108, 1.521, 21.565], [7.609, 5.508, 23.148], [0.611, 1.52, 21.564], [9.359, 2.924, 22.049], [9.413, 5.66, 19.281], [5.86, 4.353, 23.578], [9.111, 0.37, 19.107], [4.108, 5.508, 23.15], [7.61, 1.52, 21.565], [4.144, 1.03, 19.516], [0.61, 5.508, 23.147], [9.359, 6.795, 23.522], [0.503, 1.711, 19.374], [4.109, 4.043, 21.761], [3.732, 7.413, 17.093], [9.359, 8.174, 22.053], [2.17, 9.808, 16.712], [4.112, 9.295, 21.758], [9.359, 1.544, 23.518], [5.222, 7.467, 13.059], [2.36, 8.175, 22.052], [5.495, 3.822, 18.221], [0.61, 0.259, 23.145], [6.02, 0.364, 19.538], [4.061, 7.292, 19.185], [5.743, 3.39, 13.508], [5.858, 9.602, 23.583], [4.67, 4.061, 16.366], [9.36, 4.355, 23.576], [2.345, 2.26, 19.971], [7.49, 0.625, 13.248], [6.114, 7.434, 15.543], [0.439, 6.899, 19.293], [5.86, 1.543, 23.516], [7.61, 4.043, 21.759], [5.856, 6.794, 23.524], [0.84, 8.892, 13.006], [8.859, 6.695, 15.797], [9.083, 4.183, 13.617], [4.3, 9.279, 14.829], [10.242, 5.02, 12.648], [0.101, 0.123, 10.97], [2.176, 9.994, 18.046], [7.668, 7.935, 17.801], [8.036, 0.069, 16.588], [7.279, 6.587, 16.51], [0.752, 2.672, 17.638], [7.124, 4.78, 15.407], [9.667, 4.156, 16.142], [4.29, 2.263, 18.076], [5.393, 2.471, 10.982], [4.314, 0.62, 14.431], [5.457, 4.447, 14.873], [3.077, 8.597, 15.955], [4.022, 6.27, 12.968], [1.593, 1.673, 14.15]]}, "structure_after_r2SCAN": {"cell_angstrom": [10.5, 10.5, 29.0], "elements": "Si Si O O O Si O Si Si O O Si O O Si O O O O O O Si O O Si Si Si Si O O O Si O O O O Si O Si O O O O O Si O O O Si O O Si O Si O O Si O O O Si O Si O O O O O Si O Si O Hf O Hf O O O O O O O O O Hf Hf Hf Hf O O O O O O O Hf Hf Hf O O O O O Hf Hf O O O O Hf O Hf O O O Hf O Hf Hf O Hf O O Hf O O O O Hf Hf Hf O Hf O O O O O Hf O Hf O O O O O O O Al O B O O Al O O O O O Al Al Al Al B", "tags": "11010011101110000100101101000010011000100000001101111100010111110011101111111111112121212122211211222122222122221212212212121221212111212111122211111111111111111111", "positions_angstrom": [[8.37, 3.902, 14.943], [5.756, 7.536, 9.729], [6.332, 1.3, 5.417], [1.85, 7.457, 15.057], [5.314, 8.679, 8.624], [4.929, 1.329, 6.27], [4.07, 4.62, 11.9], [8.364, 4.157, 10.756], [10.096, 9.746, 12.272], [9.841, 3.925, 7.144], [9.378, 5.339, 11.12], [0.513, 3.272, 16.121], [0.549, 2.163, 14.977], [1.359, 10.039, 5.663], [8.41, 9.022, 7.611], [3.289, 8.158, 5.844], [5.456, 6.79, 6.64], [9.008, 2.739, 11.322], [3.045, 9.826, 7.856], [9.927, 9.384, 7.182], [4.484, 6.634, 10.236], [8.284, 3.799, 7.605], [2.86, 2.448, 10.984], [9.231, 0.138, 13.34], [10.483, 0.13, 6.308], [7.099, 1.399, 16.132], [7.74, 1.018, 6.191], [6.879, 6.454, 7.334], [4.402, 2.863, 6.35], [0.426, 1.409, 7.179], [4.549, 0.768, 12.638], [3.821, 6.833, 6.623], [3.861, 0.31, 5.58], [6.698, 9.432, 13.806], [6.861, 2.37, 17.423], [8.003, 7.577, 7.006], [0.567, 2.962, 7.57], [3.082, 6.84, 8.101], [2.562, 4.056, 11.297], [7.867, 2.301, 7.178], [8.279, 9.181, 9.203], [9.19, 0.723, 5.437], [6.716, 6.516, 8.954], [3.444, 5.372, 5.996], [4.472, 10.071, 8.63], [1.948, 3.514, 6.996], [7.952, 2.278, 14.971], [1.18, 4.044, 12.128], [2.856, 9.693, 6.226], [5.817, 1.062, 15.159], [6.861, 4.535, 11.375], [3.461, 5.807, 9.255], [6.556, 8.217, 10.915], [5.589, 8.344, 14.232], [8.104, 3.951, 9.197], [0.556, 2.949, 9.188], [3.469, 4.04, 6.946], [9.055, 8.638, 11.669], [7.447, 10.14, 6.973], [2.81, 10.154, 18.622], [5.583, 3.74, 11.882], [4.139, 0.18, 10.109], [1.311, 7.471, 13.464], [2.391, 6.916, 12.445], [3.98, 4.497, 8.451], [5.157, 0.792, 7.804], [2.3, 5.173, 10.166], [7.36, 0.149, 11.327], [4.194, 1.373, 11.192], [7.414, 4.981, 6.91], [7.839, 9.196, 10.754], [1.196, 1.479, 12.833], [7.536, 6.759, 19.308], [1.299, 5.864, 17.677], [7.273, 1.488, 19.398], [0.154, 6.352, 13.693], [-0.105, 7.871, 17.394], [9.055, 2.727, 19.824], [9.151, 8.158, 19.724], [2.788, 1.442, 14.644], [6.605, 5.6, 17.858], [0.493, 10.432, 18.17], [2.104, 9.61, 23.458], [5.617, 7.704, 19.779], [2.102, 2.926, 21.932], [3.08, 5.476, 16.506], [5.601, 8.174, 21.938], [9.044, 9.375, 17.854], [3.852, 6.771, 21.452], [5.799, 3.024, 19.853], [9.103, 9.606, 23.463], [7.352, 9.293, 21.645], [2.101, 1.549, 23.405], [2.072, 7.732, 19.795], [3.869, 5.25, 18.485], [3.854, 0.26, 23.03], [0.054, 6.332, 15.994], [0.355, 2.052, 11.05], [2.102, 6.8, 23.408], [0.352, 9.293, 21.642], [0.355, 6.772, 21.451], [1.501, 4.509, 15.634], [0.352, 4.043, 21.64], [5.602, 2.926, 21.932], [7.353, 0.259, 23.031], [2.1, 4.358, 23.459], [7.351, 6.773, 21.452], [3.999, 5.584, 14.439], [3.851, 1.522, 21.448], [7.353, 5.509, 23.031], [0.355, 1.521, 21.447], [9.102, 2.925, 21.932], [9.181, 5.652, 19.159], [5.604, 4.354, 23.462], [8.834, 0.283, 19.227], [3.852, 5.51, 23.033], [7.354, 1.521, 21.448], [3.833, 1.161, 19.365], [0.353, 5.509, 23.03], [9.103, 6.796, 23.405], [0.196, 1.709, 19.276], [3.853, 4.044, 21.644], [3.593, 7.432, 17.089], [9.102, 8.175, 21.936], [1.976, 9.819, 16.434], [3.856, 9.296, 21.641], [9.102, 1.545, 23.401], [5.111, 7.519, 12.951], [2.104, 8.176, 21.935], [5.359, 3.819, 18.084], [0.353, 0.26, 23.028], [5.69, 0.355, 19.372], [3.848, 7.124, 19.178], [5.684, 3.383, 13.434], [5.602, 9.604, 23.466], [4.565, 4.115, 16.237], [9.103, 4.356, 23.46], [2.054, 2.299, 19.859], [7.379, 0.628, 13.226], [5.972, 7.389, 15.442], [0.254, 6.82, 19.194], [5.604, 1.544, 23.4], [7.353, 4.044, 21.642], [5.6, 6.795, 23.407], [0.771, 8.927, 13.056], [8.741, 6.665, 15.667], [9.029, 4.196, 13.549], [4.232, 9.287, 14.775], [10.206, 5.03, 12.602], [0.04, 0.122, 10.974], [1.771, 10.128, 17.725], [7.588, 7.956, 17.668], [7.981, 0.133, 16.577], [7.177, 6.627, 16.424], [0.573, 2.711, 17.594], [7.03, 4.763, 15.317], [9.572, 4.16, 16.062], [4.056, 2.351, 17.9], [5.37, 2.475, 10.915], [4.256, 0.617, 14.376], [5.369, 4.483, 14.762], [3.001, 8.588, 15.901], [3.936, 6.305, 12.842], [1.545, 1.672, 14.122]]}, "run_times": ["melt and quench of 2 cells with the learned potential PET-MAD, 64 runs (164 atoms): 2,180 to 7,327 s each on 4 vCPUs (AMD EPYC, Intel Xeon).", "r²SCAN relaxation, 128 runs (164 atoms): 112 to 1,046 s each on 16 vCPUs (AMD EPYC, Intel Xeon).", "HSE06 single point, 4 runs (164 atoms): 366 to 703 s each on 16 vCPUs (AMD EPYC)."]}